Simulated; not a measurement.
{"material": "amorphous Ge₃₄Ga₂₁Se₄₅", "family": "infrared chalcogenide glasses", "design": {"base": "Se", "second": "Ga", "second_percent": 21, "third": "Ge", "third_percent": 34, "fourth": null, "fourth_percent": 0}, "nominal_atomic_percent": {"Ga": 21.0, "Ge": 34.0, "Se": 45.0}, "method": "A learned potential (a NEP) cooled 6 melts of about 100 atoms (starting temperature 1200 K) at 0.7 K/ps, under 0.3 GPa, and another, PET-MAD, annealed them. r²SCAN+rVV10 then relaxed each glass's atoms and volume at 0 K. The melts were cooled under a load, which was chosen to bring six trial glasses near their measured densities. So fast a quench leaves more disorder than a real glass has, and the composition may really crystallise or unmix. VASP then calculated the cells in r²SCAN+rVV10 at one k-point, without spin. A cell counts as relaxed if no force is over 0.15 eV/Å. A learned potential proposes how the ions follow a strain or a field, and directions in which it slides are pinned. That can leave one cell's modulus a fifth too high. The moduli are Voigt's averages, an upper bound. Neighbours are counted within 0.4 Å of the sum of their covalent radii but not across four-membered rings, and their means are over the atoms. The mean bond length averages each kind of bond's median. The formation energy is from the elements' crystals and molecules, whose runs had their own cutoff and k-meshes, with no correction. The electrons' responses are plain r²SCAN's. The spectrum is of independent electrons on a finer mesh, with the empty bands raised by HSE06's shift. Tauc's line is fitted where α is 100,000 to 400,000 per cm. The index is at 1550 nm, from that spectrum alone. The index leaves out the defects' absorption, below the Tauc gap or under 0.25 eV in r²SCAN. A nearly gapless cell's index can be a fifth from the others'.", "check_against_measurements": {"summary": "Against measurements on chalcogenide films and glasses, this method's mean error, and its root-mean-square error in a change, were: density 3% low and 4% (32 cases, and 1 with no value); Young's modulus 14% low and 20% (32 cases); index 7% high and 11% (18 cases); dielectric constant κ 4% high and 24% (8 cases, and 2 with no value); Tauc gap 22% low and 29% (27 cases). Over amorphous materials of all sorts, they were 1% high and 2% for 50 bond lengths, and 1% high and 13% for 53 coordination numbers. Between like materials the Tauc gap did no better than predicting no change. There were too few cases to judge dielectric constant κ. No formation energy or thermal conductivity was compared.", "properties": {"density": {"bar": "met", "least_change_taken_as_resolved": "10%"}, "Young's modulus": {"bar": "missed, with an error in a change of 20%, against a bar of 13% and 44% for predicting no change", "least_change_taken_as_resolved": "22%"}, "refractive index": {"bar": "missed, with an error in a change of 11%, against a bar of 3.5% and 22% for predicting no change", "least_change_taken_as_resolved": "13%"}, "mean bond length": {"bar": "missed, with an error in a change of 2.7% among films, against a bar of 2% and 22% for predicting no change", "least_change_taken_as_resolved": "4%"}, "mean coordination number": {"bar": "missed, with an error in a change of 13% (15% among films), against a bar of 10% and 69% for predicting no change", "least_change_taken_as_resolved": "17%"}}, "failed": {"Tauc gap, between like materials": "an error in a change of 29%, against a bar of 9% and 24% for predicting no change"}}, "remarks": ["Tauc's line is fitted to the cells' mean r²SCAN spectrum of independent electrons, raised by that much, where α is 100,000 to 400,000 cm⁻¹."], "caution": "Some of these results are doubtful; see the notes after them.", "density_g_per_cm3": {"mean": 4.94, "standard_error": 0.012, "cells": 6}, "youngs_modulus_gpa": {"mean": 46.396, "standard_error": 1.395, "cells": 6}, "refractive_index": {"mean": 3.464, "standard_error": 0.05, "cells": 4}, "static_dielectric_constant": {"mean": 17.384, "standard_error": 0.854, "cells": 4}, "tauc_gap_ev": {"mean": 0.909, "standard_error": 0.103, "cells": 4}, "mean_coordination": {"mean": 3.317, "standard_error": 0.01, "cells": 6}, "mean_bond_length_angstrom": {"mean": 2.478, "standard_error": 0.006, "cells": 6}, "formation_energy_ev_per_atom": {"mean": -0.276, "standard_error": 0.004, "cells": 6}, "reuss_lower_bound_on_youngs_modulus_gpa": 44.469, "neighbours": {"Ga": {"Ge": {"number": 0.667, "median_distance_angstrom": 2.479}, "Se": {"number": 3.317, "median_distance_angstrom": 2.449}}, "Ge": {"Ga": {"number": 0.412, "median_distance_angstrom": 2.479}, "Ge": {"number": 1.863, "median_distance_angstrom": 2.509}, "Se": {"number": 1.48, "median_distance_angstrom": 2.499}}, "Se": {"Ga": {"number": 1.548, "median_distance_angstrom": 2.449}, "Ge": {"number": 1.119, "median_distance_angstrom": 2.499}}}, "spectrum": {"note": "Near and below the gap it includes the defect states that so fast a quench leaves.", "photon_energy_ev": [0.4, 0.9, 1.4, 1.9, 2.4, 2.9, 3.4, 3.9], "epsilon_2": [0.0, 1.055, 2.913, 4.789, 6.854, 8.57, 10.269, 11.668]}, "notes_on_the_results": {"remarks": ["Cell 1's response to a field is kept, but is doubtful. Its gap in r²SCAN is under 0.25 eV on the spectrum's finer mesh, and defect levels often inflate such a cell's ε∞, which here is 10.9.", "Where a cell's gap on that mesh is over 0.25 eV, ε∞ is 10.2, 10.5, 10.9.", "HSE06's highest filled and lowest empty levels at Γ, which may be a defect's, lie 0.83, 1.26, 1.00, 0.89 eV apart in the cells. It puts the six levels on each side of the gap 0.37 eV further apart, on average, than r²SCAN does.", "The cells' own indices are 3.555, 3.317, 3.480, 3.497, and those cells' mean density is 4.934 g/cm³."]}, "run_times": ["melt and quench on a learned NEP in LAMMPS, and an anneal on PET-MAD-S 1.6, 6 runs (97 to 103 atoms): 1,045 to 1,125 s each on 4 vCPUs (AMD EPYC).", "r²SCAN+rVV10 relaxation in VASP, 6 runs (97 to 103 atoms): 419 to 1,250 s each on 16 vCPUs (AMD EPYC, Intel Xeon).", "r²SCAN response to a field in VASP, 4 runs (97 to 103 atoms): 1,177 to 2,263 s each on 16 vCPUs (AMD EPYC, Intel Xeon).", "r²SCAN+rVV10 force constants in VASP, 4 runs (97 to 103 atoms): 550 to 824 s each on 16 vCPUs (AMD EPYC, Intel Xeon).", "r²SCAN+rVV10 elastic constants in VASP, 6 runs (97 to 103 atoms): 835 to 1,574 s each on 16 vCPUs (AMD EPYC, Intel Xeon).", "HSE06 levels in VASP, 4 runs (97 to 103 atoms): 171 to 206 s each on 16 vCPUs (AMD EPYC).", "r²SCAN optical spectrum in VASP, 4 runs (97 to 103 atoms): 464 to 637 s each on 16 vCPUs (AMD EPYC)."]}